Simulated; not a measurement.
{"formula": "Li2O", "space_group": "Fm-3m", "property": "Seebeck coefficient against doping and temperature", "of": {"carriers": "electrons"}, "method": {"name": "Boltzmann equation at a constant relaxation time, on r²SCAN's bands with spin–orbit coupling", "program": "The DFT code and BoltzTraP2 26.3.1", "known_error": "In our only tests with gaps over 1 eV in r²SCAN, on three oxides and TiCoSb, whose gaps reach 2.2 eV, it fell short of all 14 measured coefficients, typically by a third."}, "notes": ["BoltzTraP2 interpolated the bands from 166 k-points that symmetry leaves distinct, and misses further points near the edges by about 1 meV.", "Each mass is that of one parabolic band with as many electrons and the same conductivity or Seebeck coefficient.", "While one sign of carrier conducts, the coefficient depends on how the relaxation time changes with energy, and not on its length. The second set of values has scattering in proportion to the density of states, which in doped crystals missed measurements by more, nearly always falling short, and sometimes had the wrong sign.", "The highest power factor is sought among the dopings of 10¹⁷ to 10²¹ per cm³ that give the coefficient the carriers' own sign, and leave the Fermi level within 0.5 eV of the gap.", "Doping only moves the Fermi level in the static crystal's bands, which is crude at 10²¹ per cm³. Phonon drag and polarons are left out, and whether the crystal can be so doped or so heated isn't calculated.", "The remaining notes are on the crystal's structure and ground state.", "The gap in r²SCAN is typically 20 to 30% too narrow, by our tests."], "values": {"net_doping_per_cm3": [1e+18, 1e+19, 1e+20, 1e+21], "seebeck_coefficient_microvolt_per_K": {"300 K": [-508, -312, -134, -34], "600 K": [-598, -400, -210, -68], "900 K": [-652, -454, -260, -100]}, "seebeck_coefficient_with_scattering_by_density_of_states_microvolt_per_K": {"300 K": [-459, -265, -100, -20], "600 K": [-550, -354, -168, -39], "900 K": [-602, -405, -213, -58]}, "conductivity_over_relaxation_time_1e18_per_ohm_m_s": {"300 K": [0.054, 0.54, 5.4, 51], "600 K": [0.053, 0.53, 5.3, 50], "900 K": [0.052, 0.52, 5.2, 50]}, "fermi_level_above_the_conduction_band_bottom_eV": {"300 K": [-0.09, -0.02, 0.06, 0.31], "600 K": [-0.23, -0.11, 0.03, 0.31], "900 K": [-0.39, -0.21, -0.02, 0.29]}, "conductivity_mass_in_electron_masses": {"300 K": [0.52, 0.52, 0.53, 0.56], "600 K": [0.53, 0.53, 0.53, 0.56], "900 K": [0.54, 0.54, 0.54, 0.57]}, "seebeck_mass_in_electron_masses": {"300 K": [1.1, 1.1, 1.1, 1.1], "600 K": [1.1, 1.1, 1.1, 1.2], "900 K": [1.1, 1.1, 1.1, 1.2]}, "highest_power_factor_over_relaxation_time_1e10_W_per_m_K2_s": {"300 K": 9.6, "600 K": 27, "900 K": 50}, "doping_at_that_power_factor_per_cm3": {"300 K": 1e+20, "600 K": 3e+20, "900 K": 6e+20}, "seebeck_coefficient_at_that_power_factor_microvolt_per_K": {"300 K": -129, "600 K": -130, "900 K": -125}, "gap_of_these_bands_eV": 5.76}, "structure": {"cell": {"a": 4.573}, "sites": [["Li", "8c", 0.25, 0.25, 0.25], ["O", "4a", 0, 0, 0]], "relaxed_in": "r²SCAN", "starting_structure": "a calculated one from the Open Quantum Materials Database"}, "ground_state": {"method": "r²SCAN", "program": "dft", "energy_above_hull_meV_per_atom": 0, "magnetic_order": "none"}, "notes_on_the_results": {"notes": ["The bands have a gap of 5.76 eV, against a gap of 5.77 eV without spin–orbit coupling.", "Within 0.3 eV of their bottom, the conduction bands have minima at X (3 valleys). Valleys with a barrier of under 15 meV between them count as one.", "The remaining notes are on the crystal's structure and ground state.", "The crystal's relaxation began in space group Pnnm with 6 atoms in the primitive cell, and ended within 0.03 Å of the higher symmetry of space group Fm-3m."]}, "run_times": {"this_property": ["r²SCAN+SOC single point with band energies, 3 runs (3 atoms, 7×7×7 k-mesh): from 6 s (bands at 29 k-points) to 8 s (bands at 101 k-points) on 4 vCPUs (Intel Xeon), summing to 21 s.", "BoltzTraP2, band interpolation and Boltzmann transport (3 atoms, 4 bands, 166 irreducible k-points): 9 s on 4 vCPUs (AMD EPYC).", "BoltzTraP2, band interpolation and search for valleys (3 atoms, 4 bands, 166 irreducible k-points): 6 s on 4 vCPUs (AMD EPYC).", "Together these used 2.4 vCPU-minutes."]}}